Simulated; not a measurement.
{"formula": "CaAs2O6", "space_group": "P-31m", "property": "doping limits", "method": {"name": "r²SCAN supercells of the charged native defects, at one k-point, corrected for their size, and set against HSE06's band edges", "program": "VASP 6.6.1, with our DFT code for the band edges and the permittivity, and pydefect 0.10.1 for the correction", "known_error": "Where two crystals' limits differed by 0.75 eV or more, the one with the lower value had reached the higher measured carrier density in 26 of 26 p-type pairs, mostly against three oxides, and 36 of 47 n-type ones, and in wide gaps the limits can be too hopeful by 0.7 eV or more."}, "notes": ["The limits are from vacancies of Ca, As and O; interstitial Ca, As and O; the antisites O on Ca, O on As, Ca on O, As on O, As on Ca and Ca on As. Net charges are in brackets, with any spin. With its electrons paired, each is taken at its usual charges, or, if it has none, at growing charges of both signs, up to one that is too great for it, and beyond 4 only as far as its ions' full charges lead. Unpaired electrons are tried where one of those states has a level for them. A listed state needn't be the defect's stable one anywhere in the gap, and at a high charge may include carriers that the host traps beside it. The supercell has 72 atoms, and its images lie 9.7 Å apart. There, at one mean-value k-point, away from Γ, VASP relaxed 91 defect structures with PBEsol, and then, with r²SCAN, each defect's best at each charge that it held. A relaxation stops, often at its first step in the second functional, once it is predicted to gain under 4 meV more in the first or 8 meV in the second, and that gain is counted. One that runs out of steps may have up to 50 meV left. The size correction (after Kumagai and Oba) uses a static permittivity of 7.0 to 11.1 by axis.", "A limit is the Fermi level at which the first of these native defects costs nothing, and says nothing of whether a dopant dissolves or is shallow.", "The remaining notes are on the crystal's structure and ground state.", "The gap in r²SCAN is typically 20 to 30% too narrow, by our tests."], "caution": "Some of these results are doubtful; see the notes after them.", "structure": {"cell": {"a": 4.841, "c": 5.098}, "sites": [["Ca", "1a", 0, 0, 0], ["As", "2d", "1/3", "2/3", 0.5], ["O", "6k", 0.3769, 0, 0.2981]], "relaxed_in": "r²SCAN", "starting_structure": "a calculated one from the Materials Project"}, "values": {"host_band_gap_eV": 5.71, "p_type_limit_above_valence_band_eV": 1.4, "n_type_limit_below_conduction_band_eV": 0.87, "growth_for_these_limits": "the best for each doping"}, "ground_state": {"method": "r²SCAN", "program": "our DFT code", "energy_above_hull_meV_per_atom": 0, "magnetic_order": "none"}, "notes_on_the_results": {"notes": ["Aligned by the mean electrostatic potential, HSE06's valence-band top lies 0.85 eV below r²SCAN's, and its conduction-band bottom 0.41 eV above r²SCAN's, whose gap is 4.45 eV with the supercell's settings. The chemical potentials are bounded by the crystal's competing phases, calculated in our DFT code with r²SCAN at 0 K, and by O₂ at 1000 K and 1 bar, with free energies from CODATA and the NIST-JANAF tables. Any lower form of its own formula is ignored.", "p-type limit: 1.40 eV, counted from the valence-band top into the gap. With the Fermi level there, the O vacancy (2+) costs nothing. This is in the growth that favours p-type doping most, with chemical potentials, counted from the elements at 0 K, of −6.54 eV for Ca, −2.14 eV for As and −1.10 eV for O, in equilibrium with O₂ gas at 1000 K and 1 bar and solid Ca₂As₂O₇ (structure by analogy).", "In that growth, with the Fermi level at the valence-band top, the formation energies, in the order in which the donors would pin it, are −2.81 eV for the O vacancy (2+), −6.64 eV for As on O (5+), −5.91 eV for interstitial As (5+), −1.90 eV for interstitial Ca (2+), −3.62 eV for As on O (4+, spin 1/2), −3.46 eV for interstitial As (4+, spin 1/2), −2.32 eV for interstitial As (3+), −2.04 eV for As on Ca (3+), −2.64 eV for Ca on O (4+), −1.08 eV for As on Ca (2+, spin 1/2), −1.07 eV for Ca on O (3+, spin 1/2), −0.08 eV for As on O (3+), 0.05 eV for As on Ca (+), 0.18 eV for the O vacancy (+, spin 1/2), 0.92 eV for interstitial As (2+, spin 1/2), 0.93 eV for Ca on O (2+), 2.20 eV for As on O (2+, spin 1/2), 3.50 eV for O on Ca (3+, spin 1/2), 4.06 eV for O on Ca (2+), 2.25 eV for interstitial Ca (+, spin 1/2), 4.05 eV for Ca on O (+, spin 1/2), 4.62 eV for As on O (+), 4.96 eV for O on Ca (+, spin 1/2) and 9.25 eV for O on As (+, spin 1). Around the O vacancy (2+), its 2 nearest As (at first 1.84 Å away) move about 0.3 Å outwards.", "n-type limit: 0.87 eV, counted from the conduction-band bottom into the gap. With the Fermi level there, the Ca vacancy (2−) costs nothing. This is in the growth that favours n-type doping most, with chemical potentials, counted from the elements at 0 K, of −5.91 eV for Ca, −0.57 eV for As and −1.73 eV for O, in equilibrium with solid Ca₂As₂O₇ (structure by analogy) and solid As₂O₃ from the Materials Project. The limit depends on how stable solid Ca₂As₂O₇ really is, for which only a predicted structure was used.", "In that growth, with the Fermi level at the conduction-band bottom, the formation energies, in the order in which the acceptors would pin it, are −1.74 eV for the Ca vacancy (2−), 1.52 eV for the As vacancy (5−), 0.93 eV for Ca on As (3−), 2.15 eV for the As vacancy (4−, spin 1/2), 2.47 eV for O on Ca (4−), 3.95 eV for O on As (5−), 2.77 eV for O on Ca (3−, spin 1/2), 1.91 eV for interstitial O (2−), 4.23 eV for O on As (4−, spin 1/2), 3.20 eV for Ca on As (2−, spin 1/2), 3.43 eV for O on Ca (2−), 5.32 eV for O on As (3−), 2.56 eV for the Ca vacancy (−, spin 1/2), 3.19 eV for interstitial O (−, spin 1/2), 6.82 eV for O on As (2−, spin 1/2), 3.76 eV for As on O (−), 8.32 eV for Ca on O (2−), 4.54 eV for O on Ca (−, spin 1/2), 8.79 eV for Ca on O (−, spin 1/2) and 9.48 eV for O on As (−). Around the Ca vacancy (2−), its 6 nearest O (at first 2.37 Å away) move about 0.05 Å outwards.", "HSE06 often falls short in a gap this wide. DD-RSH-CAM, a hybrid whose exact exchange follows the crystal's screening in r²SCAN, puts the band edges 7.7 eV apart, by our DFT code and without spin–orbit coupling. In oxides that is often 0.5 eV or more too wide. With its edges in place of HSE06's, the same defects would give a p-type limit of 2.77 eV and an n-type limit of 1.47 eV. In our tests on four oxides and nitrides, published n-type limits lay within about 0.2 eV of DD-RSH-CAM's, and three p-type ones between the two hybrids'.", "O on Ca (4+), O on As (3+), O on As (2+), As on O (7+) and As on O (6+) are left out, since each doesn't hold that charge here, and takes electrons from the valence band or from distant atoms. O on As (7−), O on As (6−), Ca on O (4−), Ca on O (3−), As on O (3−) and As on O (2−) are left out, since each doesn't hold that charge here, and gives electrons to the conduction band or to distant atoms. Whether a defect holds a charge was tested only in PBEsol or r²SCAN, so a state that is left out might be held with the Fermi level between r²SCAN's band edge and HSE06's."]}, "run_times": {"this_property": ["Our DFT code, r²SCAN single point (9 atoms, 5×5×5 k-mesh): 6 s on 4 vCPUs (AMD EPYC).", "Our DFT code, HSE06 single point with band energies (9 atoms, 4×4×4 k-mesh, bands at 4 k-points): 21 s on 16 vCPUs (AMD EPYC).", "Our DFT code, r²SCAN single point with band energies (9 atoms, 6×6×6 k-mesh, bands at 4 k-points): 7 s on 4 vCPUs (AMD EPYC).", "Our DFT code, r²SCAN DFPT Γ-point phonons, permittivity and Born charges with their ground state (9 atoms, 5×5×5 k-mesh, further k-points of its own for the field's response): 11 s on 16 vCPUs (AMD EPYC).", "pydefect, finite-size charge corrections, 138 runs: 2 to 4 s each on 4 vCPUs, summing to 5.2 min.", "Our DFT code, r²SCAN DFPT permittivity and Born charges with their ground state (9 atoms, 5×5×5 k-mesh, further k-points of its own for the field's response): 15 s on 4 vCPUs (AMD EPYC).", "Our DFT code, RPA@r²SCAN dielectric matrix at one q-point with its ground state (9 atoms, 2×2×2 k-mesh, 929 empty bands, 150 eV screening cutoff): 19 s on 16 vCPUs (AMD EPYC).", "Our DFT code, DD-RSH-CAM single point (9 atoms, 4×4×4 k-mesh): 12 s on 16 vCPUs (AMD EPYC).", "Our DFT code, DD-RSH-CAM's screened stand-in single point with band energies (9 atoms, 4×4×4 k-mesh, bands at 4 k-points): 24 s on 16 vCPUs (AMD EPYC).", "Its runs, timed or not, include those on the perfect crystal, and any on an element, but not those behind its hull of competing phases."]}}